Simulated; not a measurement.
{"formula": "BeSn2F6", "space_group": "C2/c", "property": "Mössbauer parameters", "of": {"nucleus": "119Sn"}, "method": {"name": "r²SCAN+rVV10", "program": "dft", "known_error": "In our tests its isomer shifts missed 27 measured ones by 0.12 mm/s on average, and its splittings were typically a quarter off, and too large for tin(II)."}, "notes": ["The parameters are for atoms at rest. Velocities are for the γ ray of 23.87 keV. The splitting has the sign of eQVzz, for the excited level's tabulated quadrupole moment Q of −132 mb (Stone, IAEA, INDC(NDS)-0833, 2021).", "The isomer shift is against CaSnO₃ or SnO₂, from the density at the nucleus by a straight line that is fitted to the measured shifts of 27 sites. How well it ranks similar crystals hasn't been tested.", "Spin–orbit coupling is left out, which can move the gradients at and beside Sn. In our tests it moved some heavy elements' by next to nothing, and Bi's in Bi₂Se₃ by over half.", "The remaining notes are on the crystal's structure and ground state.", "The gap of a halide in r²SCAN+rVV10 is typically 25 to 35% too narrow, by our tests."], "caution": "The crystal's structure or ground state is in some doubt; see the notes after the results.", "values": {"sites": {"Sn": {"isomer_shift_mm_per_s": 3.64, "quadrupole_splitting_mm_per_s": 1.9, "Vzz_1e21_V_per_m2": -22.9, "asymmetry": 0.08, "Vzz_axis": "at 33° to its shortest bond (to F)"}}}, "structure": {"cell": {"a": 12.368, "b": 6.789, "c": 8.216, "beta": 129.12}, "sites": [["Be", "4e", 0, 0.0843, 0.25], ["Sn", "8f", 0.146, 0.352, 0.7159], ["F", "8f", 0.1006, 0.2225, 0.4418], ["F", "8f", 0.0703, 0.3802, 0.9699], ["F", "8f", 0.0929, 0.0452, 0.7283]], "relaxed_in": "r²SCAN+rVV10", "starting_structure": "a calculated one from the Alexandria database"}, "ground_state": {"method": "r²SCAN+rVV10", "program": "dft", "energy_above_hull_meV_per_atom": 10, "magnetic_order": "none"}, "notes_on_the_results": {"notes": ["By Löwdin's projections, Sn's valence shell holds 1.74 s and 1.07 p electrons, of which the p orbital along the axis of Vzz holds 0.50 electrons, and the two across it 0.29 each on average. These counts move charge from anions to cations, so they compare only between sites with like neighbours, and to about 0.03 electron. In our tests such counts followed large changes of a gradient, but not always those of about 10%. In a few test crystals an s electron was worth about +3.6 mm/s of shift, and a p electron −0.4.", "The remaining notes are on the crystal's structure and ground state.", "The crystal's relaxation moved far from the starting structure."]}, "run_times": {"this_property": ["r²SCAN+rVV10 single point with electric field gradients (18 atoms, 144 k-points): 14 s on 16 vCPUs (Intel Xeon).", "r²SCAN+rVV10 single point (18 atoms, 144 k-points): 13 s on 16 vCPUs (Intel Xeon).", "Together these used 7.2 vCPU-minutes."]}}